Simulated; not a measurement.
{"formula": "ScAgGa2", "space_group": "Pnma", "property": "relaxed structure and formation energy", "method": {"name": "r²SCAN", "program": "dft", "known_error": "On alloys and other crystals with few anions or none in our tests, it missed measured formation enthalpies by 0.05 eV per atom and volumes by 1.5% on average. Its competing phases and elements may have used any of our builds. Put on one zero, their energies agreed within 0.13 meV per atom in nine of ten, but about one magnetic run in fifty ended in another state."}, "notes": ["A learned potential took the relaxation's first steps, and DFT finished it. No distortion of lower symmetry was looked for, except any that an order of spins or orbitals brings, so the crystal may be unstable against one.", "The hull is built from a list of measured and predicted phases of these elements, in the same method. Most of those were relaxed by a learned potential and then loosely by DFT, which in a few left the potential's cell as it was.", "In our tests the cohesive energies of 22 transition metals missed by 0.4 eV per atom on average, and a compound carries its elements' errors in proportion.", "The states at the Fermi level are averaged over about 0.1 eV.", "A label such as Ga1 counts that element's sites, in the structure's order.", "The formation energy is relative to hcp Sc (ferromagnetic in r²SCAN, unlike the real metal; the moments lower that metal by about 40 meV per Sc atom), fcc Ag and α-Ga.", "Our list of phases has no other structure of this formula, so none was compared."], "values": {"formation_energy_eV_per_atom": -0.463, "energy_above_hull_meV_per_atom": 5, "cohesive_energy_eV_per_atom": 3.61, "band_gap_eV": 0.0, "states_at_fermi_level_per_eV_per_atom": 0.13, "unenhanced_sommerfeld_coefficient_mJ_per_K2_per_mol_of_atoms": 0.3, "density_g_per_cm3": 6.94, "volume_Å3_per_atom": 17.49, "magnetic_order": "none", "dimensions_of_bonding": 3, "is_polar": false, "nearest_neighbours_Å": {"Ag–Ga": 2.58, "Ga–Ga": 2.6, "Sc–Ga": 2.86}, "neighbours": {"Sc": "9 Ga at 2.86 to 3.58 Å, 5 Ag (1 at 3.13, 2 at 3.17 and 2 at 3.27 Å) and 2 Sc at 3.65 Å", "Ag": "5 Ga at 2.58 to 2.74 Å, 2 Ag at 2.87 Å and 5 Sc (1 at 3.13, 2 at 3.17 and 2 at 3.27 Å) [cuboctahedron]", "Ga1": "2 Ag at 2.58 and 2.68 Å, 3 Ga (2 at 2.60 and 1 at 2.61 Å) and 4 Sc (2 at 2.86 and 2 at 2.97 Å)", "Ga2": "3 Ga (2 at 2.60 and 1 at 2.61 Å), 3 Ag (1 at 2.70 and 2 at 2.74 Å) and 4 Sc (1 at 2.90, 2 at 2.98 and 1 at 3.23 Å)"}, "lowest_mixture_of_other_formulas": [{"formula": "ScGa2", "space_group": "Imma", "share_of_atoms": 0.75, "formation_energy_eV_per_atom": -0.624, "structure_is_from": "the Materials Project"}, {"formula": "Ag", "share_of_atoms": 0.25}], "energy_above_that_mixture_meV_per_atom": 5}, "structure": {"cell": {"a": 6.771, "b": 4.147, "c": 9.964}, "sites": [["Sc", "4c", 0.2241, 0.25, 0.1822], ["Ag", "4c", 0.4476, 0.25, 0.9068], ["Ga", "4c", 0.0641, 0.25, 0.8401], ["Ga", "4c", 0.3015, 0.25, 0.4683]], "relaxed_in": "r²SCAN", "before_relaxation": {"source": "a guess, made by putting other elements into another crystal's structure, and relaxing or resizing it with learned potentials", "space_group": "Pnma", "cell": {"a": 6.814, "b": 4.102, "c": 10.011}, "sites": [["Sc", "4c", 0.2221, 0.25, 0.181], ["Ag", "4c", 0.4521, 0.25, 0.9047], ["Ga", "4c", 0.0669, 0.25, 0.8419], ["Ga", "4c", 0.2993, 0.25, 0.4692]]}}, "notes_on_the_results": {"notes": ["The relaxed crystal is itself among the listed phases, one built by analogy with a form of TbAgGa₂.", "No lower state came from starting with parallel spins.", "It has no gap, as the valence and conduction bands overlap, by at least 0.29 eV."]}, "run_times": {"relaxation_and_ground_state": ["The learned potential PET-MAD, first guess at the structure, which DFT may not use (16 atoms): 17 s on 4 vCPUs (AMD EPYC).", "r²SCAN single point, 2 runs (16 atoms): 13 s (120 k-points, light settings) and 21 s (36 k-points, spin-polarised) on 4 vCPUs (AMD EPYC).", "r²SCAN single point, 3 runs (16 atoms): from 7 s (120 k-points, spin-polarised, light settings) to 13 s (336 k-points) on 16 vCPUs (AMD EPYC), summing to 32 s.", "r²SCAN relaxation, 2 runs (16 atoms): 10 s (60 k-points, 5 steps) and 14 s (144 k-points, 4 steps) on 16 vCPUs (AMD EPYC).", "r²SCAN single point with band energies, 3 runs (16 atoms, 168 k-points): from 10 s (bands at 17 k-points) to 51 s (bands at 489 k-points) on 16 vCPUs (AMD EPYC), summing to 79 s.", "r²SCAN single point with band energies (16 atoms, 168 k-points, bands at 10 k-points): 24 s on 4 vCPUs (AMD EPYC).", "Together these used 41 vCPU-minutes."]}}